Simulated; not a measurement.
{"fragment": "SiH2Cl2", "formula": "SiH2Cl2", "covered_by": "Si*, 25 in the cell, or 15.8 a nm²", "face": "PtSi(011)", "about": "Part of a network of reactions for the thermal atomic layer deposition of PtSi on itself. The slab was cut from the crystal at rev-vdW-DF2's lattice (a = 5.657, b = 3.626, c = 5.967 Å), and is 8.2 Å thick, with its lowest 50% of atoms held and Si outermost. In rev-vdW-DF2 it had the lowest surface energy of 37 endings of 9 low-index faces that aren't polar, each in its smallest cell, at chemical potentials midway between those of the film's equilibria with its two neighbouring solids. In rev-vdW-DF2's tests of this slab with Cl, CO and an adatom, a finer k-mesh than the energies' moved an energy of adsorption by up to 0.02 eV (1.4%), and more held layers by 0.11 eV (9.7%), where the percentages are of those energies' mean size.", "method": "Plane-wave PAW DFT in our DFT code. rev-vdW-DF2 made the structures and vibrations, from starts that learned potentials proposed, and r²SCAN+rVV10, optB88-vdW and RPBE are single points on those structures. optB88-vdW is close kin to rev-vdW-DF2, so their agreement shows little. RPBE has no dispersion, so it binds large fragments too weakly, to the slab and to each other. A star marks what is adsorbed. Energies are electronic, with no zero-point energy unless they say so. PET-MAD ran with D3 dispersion. The slab is Pt48Si48, with its lowest 48 atoms held, in a cell of 1.58 nm² by 30 Å, with a dipole correction. Its k-mesh is 2×2 shifted for structures and 2×2 shifted for energies, which are extrapolated from a Gaussian smearing of 0.2 eV. Each energy had a search for lower electronic states. rev-vdW-DF2's also tested for a magnet, and the other methods have spin only where it found one. In a bond or a structure the slab's atoms are marked (s) and the layer's (l), and z is from the slab's highest atom under the layer alone. Atoms count as bonded within 1.22 times the sum of their covalent radii plus 0.1 Å, and hollows of different stacking aren't told apart. Wavenumbers are with the slab held still, so by the reduced mass the stretch of a bond to one of its atoms is too low, by up to about half where that atom is much the lighter. The layer is held still too, so the stretch of a heavy atom's bond to one of its light atoms can be several times too low. The layer serves as the surface. Its atoms stay near their places in the lowest arrangement found in which all touch the slab, and none of the slab's moves by over about 1.8 Å. Each energy is taken against that layer alone. Whatever the equation names is added to the whole layer. Whether such a layer would form, or last at a process's temperature, isn't tested here.", "the_layer_alone_in_rev-vdW-DF2": {"copies_by_their_bonds": {"Si to 1 Pt and 1 Si": 13, "Si to 1 Si": 7, "Si to 1 Pt and 2 Si": 2, "Si to 2 Pt and 1 Si": 2, "no bond to the slab": 1}, "contacts_of_bonding_length_between_copies": {"Si–Si": 39}, "it_rebuilds_the_face": "It moves atoms of the slab by up to about 0.8 Å."}, "known_errors": ["Against 9 binding energies of H, O and small molecules on Ru, Rh and Ir, derived from measurements, the mean absolute error was 0.33 eV (29% of the mean size) in rev-vdW-DF2, 0.49 (43%) in r²SCAN+rVV10, 0.33 (29%) in optB88-vdW and 0.29 (25%) in RPBE. In rev-vdW-DF2, all of them were too strong. RPBE's error is mostly that of NH₃ and two alkanes, which it binds too weakly or not at all. In rev-vdW-DF2, 7 differences between them of over 0.2 eV (0.61 on average) were 25% off, and 100% had the right sign. So rev-vdW-DF2 missed our pass mark (0.2 eV and 25%, with differences under 50% off and 85% right in sign). Trends between faces are barely tested. No measured case had a halogen, a precursor or a large ligand, or was on Mo or a compound.", "That check is of clean faces. Among spectators only two values were checked, water's binding among O on Ru and CO's barrier to burning among O on Rh (with 0.44 of a layer, against the measured 0.5), and the mean absolute error was 0.18 eV (20% of the mean size) in rev-vdW-DF2, 0.33 (37%) in r²SCAN+rVV10, 0.18 (21%) in optB88-vdW and 0.27 (30%) in RPBE. These are too few for a pass.", "A lower arrangement may exist. A fragment that is no step's reactant has seldom had such a start.", "Of 161 random states and tops on covered faces, a search twice as long from another seed found one lower by over 0.1 eV for 29 (18%), by 1.12 eV at most, and only a higher one for 25. It found one for 1 of the 2 that had none.", "In 14 random cases with no spin in the narrower cells, VASP's r²SCAN+rVV10 gave the saddles' heights over their two ends within 0.008 eV of this program's on average (1.0% of their mean size), and 0.04 eV at worst."], "search": "The learned potential PET-MAD relaxed 112 starts, and then 64 changes to the lowest. The starts brought the free molecule down onto the layer, so a lower form may lie behind a barrier. Another learned potential relaxed the lowest again, with more starts. DFT relaxed 5 of the proposed structures.", "reaction": "SiH2Cl2(g) → SiH2Cl2*", "its_energy_eV": {"covered": {"rev-vdW-DF2": -0.42, "r²SCAN+rVV10": -0.43, "optB88-vdW": -0.51, "RPBE": 0.23, "range": "0.74 eV, 186% of their mean size (0.09 eV without RPBE)", "signs": "differ, but only by RPBE's"}, "clean": {"rev-vdW-DF2": -0.36, "r²SCAN+rVV10": -0.4, "optB88-vdW": -0.46, "RPBE": 0.22}}, "rise_from_the_clean_face_eV": {"rev-vdW-DF2": -0.06, "r²SCAN+rVV10": -0.03, "optB88-vdW": -0.05, "RPBE": 0.01, "range": "0.07 eV, of values near zero (0.03 eV without RPBE)", "signs": "too near zero to tell"}, "in_rev-vdW-DF2": {"bonded": "no bond to the slab", "bonded_on_the_clean_face": "no bond to the slab", "bonds_to_the_slab_Å": "none, and the nearest contact is 3.00 Å", "own_bonds_Å": {"Cl1–Si2": 2.06, "Si2–H3": 1.49, "Si2–H4": 1.48, "Si2–Cl5": 2.06}, "bader_charge_e": -0.04, "bader_charges_e": {"Cl1": -0.76, "Si2": 2.74, "H3": -0.65, "H4": -0.63, "Cl5": -0.75}, "work_function_eV": {"the_layer_alone": 4.58, "with_it": 4.51}, "wavenumbers_cm-1": "22 26 33 44 54 78 176 491 544 564 675 819 906 2177 2211", "structure_Å": "Cl1 0.00 0.00 4.90; Si2 0.00 -2.03 5.25; H3 -0.49 -2.72 4.03; H4 -0.82 -2.30 6.45; Cl5 1.93 -2.66 5.61"}, "run_times": ["a search for a fragment's layers with the learned potential PET-MAD (124 atoms): 2,722 s on 16 vCPUs (AMD EPYC).", "anneals by molecular dynamics, and relaxations with a learned potential, and not DFT (121 atoms): 119 s on one shared H100.", "relaxations with a learned potential, and not DFT, 2 runs (121 to 126 atoms): 1 to 7 s each on one shared H100.", "rev-vdW-DF2 relaxation of a slab in our DFT code, 9 runs (121 to 126 atoms): 138 to 1,639 s each on 16 vCPUs (AMD EPYC, Intel Xeon).", "rev-vdW-DF2 single point on a slab in our DFT code, with a search for lower electronic states, 4 runs (121 to 126 atoms): 53 to 1,118 s each on 16 vCPUs (AMD EPYC, Intel Xeon).", "a search for a fragment's poses with the learned potential PET-MAD (126 atoms): 609 s on 16 vCPUs (AMD EPYC).", "r²SCAN+rVV10 single point on a slab in our DFT code, with a search for lower electronic states, 2 runs (121 to 126 atoms): 211 to 326 s each on 16 vCPUs (AMD EPYC).", "optB88-vdW single point on a slab in our DFT code, with a search for lower electronic states, 2 runs (121 to 126 atoms): 74 to 156 s each on 16 vCPUs (Intel Xeon).", "RPBE single point on a slab in our DFT code, with a search for lower electronic states, 2 runs (121 to 126 atoms): 34 to 65 s each on 16 vCPUs (AMD EPYC).", "rev-vdW-DF2 force constants of an adsorbate by finite differences in our DFT code (126 atoms): 976 s on 16 vCPUs (Intel Xeon)."]}